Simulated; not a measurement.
{"step": "RhCl2* → RhCl* + Cl*", "covered_by": "CH*, 8 in the cell, or 7.9 a nm²", "face": "RhAl(110)", "about": "Part of a network of reactions for the thermal atomic layer deposition of RhAl on itself. The slab was cut from the crystal at rev-vdW-DF2's lattice (a = 2.990 Å), and is 6.4 Å thick, with its lowest 50% of atoms held and Al and Rh outermost. In rev-vdW-DF2 it had the lowest surface energy of 8 endings of 5 low-index faces that aren't polar, each in its smallest cell, at chemical potentials midway between those of the film's equilibria with its two neighbouring solids. In rev-vdW-DF2's tests of this slab with Cl, CO and an adatom, a finer k-mesh than the energies' moved an energy of adsorption by up to 0.04 eV (2.3%), a wider cell (where the site was the same) by 0.009 eV (0.5%), and more held layers by 0.06 eV (3.7%), where the percentages are of those energies' mean size.", "method": "Plane-wave PAW DFT in our DFT code. rev-vdW-DF2 made the structures and vibrations, from starts that learned potentials proposed, and r²SCAN+rVV10, optB88-vdW and RPBE are single points on those structures. optB88-vdW is close kin to rev-vdW-DF2, so their agreement shows little. RPBE has no dispersion, so it binds large fragments too weakly, to the slab and to each other. A star marks what is adsorbed. Energies are electronic, with no zero-point energy unless they say so. PET-MAD ran with D3 dispersion. The slab is Al32Rh32, with its lowest 32 atoms held, in a cell of 1.01 nm² by 22.5 Å, with a dipole correction. Its k-mesh is 2×2 shifted for structures and 3×3 for energies, which are extrapolated from a Gaussian smearing of 0.2 eV. Each energy had a search for lower electronic states. rev-vdW-DF2's also tested for a magnet, and the other methods have spin only where it found one. In a bond or a structure the slab's atoms are marked (s) and the layer's (l), and z is from the slab's highest atom under the layer alone. Atoms count as bonded within 1.22 times the sum of their covalent radii plus 0.1 Å, and hollows of different stacking aren't told apart. Wavenumbers are with the slab held still, so by the reduced mass the stretch of a bond to one of its atoms is too low, by up to about half where that atom is much the lighter. The layer is held still too, so the stretch of a heavy atom's bond to one of its light atoms can be several times too low. The layer's copies are spectators, and whatever the equation names is added to them. Every structure has that same count, which stay whole on the slab but are arranged anew, and its energy is taken against the layer alone, as its own search arranged it, which needn't be the lowest way. What is added can squeeze the spectators into the rest of a small cell, which can cost more than on a wide face at this coverage. Only a metal atom that is added, bare or in a complex, may bond to spectators, and not if one of its ligands is their like. Any other bond to one counts as another species, and so as another step. Whether such a layer would form, or last at a process's temperature, isn't tested here. Each reactant and product is at its lowest found, in a cell of its own with the whole layer.", "the_layer_alone_in_rev-vdW-DF2": {"copies_by_their_bonds": {"C to 1 Al and 2 Rh": 6, "C to 2 Al and 2 Rh": 2}}, "search": "The learned potential PET-MAD began 18 scans and 40 guesses with the bonds half made, tried tops in 64 further arrangements of the spectators, and refined the lowest. DFT tried 3 of its lowest paths, and a lower one may exist. Moves between sites, of the spectators too, are taken to be faster than the step.", "known_errors": ["Against 15 barriers of small molecules on Ru, Rh, Ir and NiAl, derived from measurements (three are those of functionals that match molecular beams, one of them RPBE), the mean absolute error was 0.41 eV (46% of the mean size) in rev-vdW-DF2, 0.50 (55%) in r²SCAN+rVV10, 0.35 (39%) in optB88-vdW and 0.16 (18%) in RPBE. On average rev-vdW-DF2 put the 7 from the gas 0.56 eV (77%) too low, the 5 splittings on the surface 0.29 eV (31%) too low and the 3 recombinations 0.28 eV (22%) too high. In rev-vdW-DF2, 29 differences between them of over 0.2 eV (0.87 on average) were 58% off, and 86% had the right sign. So rev-vdW-DF2 missed our pass mark (0.2 eV and 25%, with differences under 50% off and 85% right in sign). RPBE met it. Trends between faces are barely tested. No measured case had a halogen, a precursor or a large ligand, or was on Mo or a silicide.", "In all 26 whole reactions that were checked against tabulated enthalpies (of metal halides, carbonyls and RuO₄), all four methods put the way from the gaseous precursor to the film too far uphill, by a mean 1.6 to 1.9 eV a molecule (47% to 57% of the mean size). Their spread doesn't show this error, and how it's shared among the steps is unknown.", "That check is of clean faces. Among spectators only two values were checked, water's binding among O on Ru and CO's barrier to burning among O on Rh (with 0.44 of a layer, against the measured 0.5), and the mean absolute error was 0.18 eV (20% of the mean size) in rev-vdW-DF2, 0.33 (37%) in r²SCAN+rVV10, 0.18 (21%) in optB88-vdW and 0.27 (30%) in RPBE. These are too few for a pass.", "A lower arrangement may exist. A fragment that is no step's reactant has seldom had such a start.", "It found one for 1 of the 2 that had none.", "In 14 random cases with no spin in the narrower cells, VASP's r²SCAN+rVV10 gave the saddles' heights over their two ends within 0.008 eV of this program's on average (1.0% of their mean size), and 0.04 eV at worst."], "outcome": "The top is a saddle that was converged on DFT's forces, with a negative curvature along its mode. DFT relaxations from its two sides gave the structures before and after it. Those could stop at 0.05 eV/Å, so either may be a shelf and no true minimum.", "top_above_the_reactants_eV": {"covered": {"r²SCAN+rVV10": 1.72, "optB88-vdW": 1.41, "RPBE": 1.36}, "clean": {"rev-vdW-DF2": 0.35, "r²SCAN+rVV10": 0.36, "optB88-vdW": 0.33, "RPBE": 0.33}}, "top_above_the_products_eV": {"covered": {"r²SCAN+rVV10": 1.26, "optB88-vdW": 1.14, "RPBE": 1.22}, "clean": {"rev-vdW-DF2": 0.14, "r²SCAN+rVV10": 0.17, "optB88-vdW": 0.13, "RPBE": 0.14}}, "reaction_energy_eV": {"covered": {"rev-vdW-DF2": 0.34, "r²SCAN+rVV10": 0.46, "optB88-vdW": 0.26, "RPBE": 0.14, "range": "0.32 eV, 107% of their mean size (0.20 eV without RPBE)", "signs": "agree"}, "clean": {"rev-vdW-DF2": 0.22, "r²SCAN+rVV10": 0.18, "optB88-vdW": 0.2, "RPBE": 0.19}}, "rise_of_the_top_from_the_clean_face_eV": {"r²SCAN+rVV10": 0.06, "optB88-vdW": -0.22, "RPBE": -0.32, "signs": "differ"}, "rates": {"about": "By transition-state theory, at kT/h over the highest in free energy of the top and the two sides, with no tunnelling, diffusion or count of equivalent paths. Where two fragments meet, a constant is per site, and is to be multiplied by both coverages. The adsorbate's atoms vibrate harmonically on a rigid slab, with imaginary modes and those under 50 cm⁻¹ raised to that, which understates the entropy of what is loosely bound. They leave out the layer's own vibrations and the entropy of its arrangements.", "°C": [200, 300, 400], "forward": {"rev-vdW-DF2_zero_point_change_to_the_top_eV": -0.01, "rev-vdW-DF2_prefactor_over_the_top_at_300_°C_per_s": "3.4e+12", "log10_rate_constant_per_s": {"rev-vdW-DF2": [-2.9, -0.2, 1.7], "r²SCAN+rVV10": [-5.7, -2.5, -0.2], "optB88-vdW": [-2.3, 0.3, 2.1], "RPBE": [-1.8, 0.7, 2.5], "range": [3.9, 3.2, 2.7], "range_without_RPBE": [3.4, 2.8, 2.3]}}, "backward": {"rev-vdW-DF2_zero_point_change_to_the_top_eV": -0.01, "rev-vdW-DF2_prefactor_over_the_top_at_300_°C_per_s": "1.5e+12", "log10_rate_constant_per_s": {"rev-vdW-DF2": [0.3, 2.4, 3.8], "r²SCAN+rVV10": [-1.2, 1.2, 2.8], "optB88-vdW": [0.1, 2.2, 3.7], "RPBE": [-0.7, 1.5, 3.1], "range": [1.5, 1.2, 1.0], "range_without_RPBE": [1.5, 1.2, 1.0]}}}, "in_rev-vdW-DF2": {"apart": {"RhCl2*": "Rh to 3 Al and 2 Rh; Cl to 1 Al (×2); Rh to a spectator's C", "RhCl*": "Rh to 3 Al and 2 Rh; Cl to 1 Al; Rh to a spectator's C", "Cl*": "Cl to 1 Al"}, "along_the_path": {"before": {"eV_against_the_top_on_the_structures_mesh": -0.05, "parting_Rh1–Cl3_Å": 2.54, "bonded": "Rh to 2 Al and 1 Rh; Cl to 1 Al (×2); Rh to a spectator's C"}, "top": {"eV_against_the_top_on_the_structures_mesh": 0.0, "parting_Rh1–Cl3_Å": 2.87, "bonded": "Rh to 2 Al and 1 Rh; Cl to 1 Al (×2); Rh to a spectator's C"}, "after": {"eV_against_the_top_on_the_structures_mesh": -0.05, "parting_Rh1–Cl3_Å": 3.53, "bonded": "Rh to 2 Al and 2 Rh; Cl to 1 Al (×2); Rh to a spectator's C"}}, "at_the_top": {"bonds_to_the_slab_Å": {"Rh1–Al(s)": [2.42, 2.42], "Rh1–Rh(s)": [2.66], "Cl2–Al(s)": [2.29], "Cl3–Al(s)": [2.22]}, "own_bonds_Å": {"Rh1–Cl2": 2.58}, "bader_charge_e": -1.8, "bader_charges_e": {"Rh1": -0.33, "Cl2": -0.73, "Cl3": -0.73}, "work_function_eV": {"the_layer_alone": 4.37, "with_it": 5.16}, "wavenumbers_cm-1": "6 93 108 120 143 162 217 239 276", "to_the_nearest_spectators_Å": ["Rh1–C(l) 1.97", "Cl3–H(l) 2.83", "Cl2–H(l) 3.10"], "structure_Å": "Rh1 0.00 0.00 1.36; Cl2 1.80 1.45 2.50; Cl3 -0.55 -2.28 3.01; Al(s) -0.42 -2.31 0.79; Al(s) 1.09 0.57 -0.72; Rh(s) -1.44 0.68 -0.77; Al(s) 2.62 2.43 0.60; C(l) -1.85 -0.47 0.86; H(l) 1.64 -3.52 1.72; H(l) 0.80 4.28 1.72"}}, "doubts": ["Some of these results are doubtful; see the notes after them."], "notes_on_the_results": {"doubts": ["RhCl2*, with the layer, moves an atom of the slab by about 1.45 Å, so it doesn't simply lie on the face as that was cut.", "RhCl*, with the layer, moves an atom of the slab by about 1.48 Å, so it doesn't simply lie on the face as that was cut.", "Cl*, with the layer, moves an atom of the slab by about 1.55 Å, so it doesn't simply lie on the face as that was cut.", "On a rigid slab the saddle has no imaginary mode, so its lowest one is left out of the rates.", "The top, with the layer, moves an atom of the slab by about 1.5 Å, so it doesn't simply lie on the face as that was cut.", "In rev-vdW-DF2 the minimum just after the top is shallow, and lies about 1.08 eV above the products' own states. The way on from there wasn't followed, so the barrier may be too low."]}, "run_times": ["a search for a fragment's layers with the learned potential PET-MAD (96 atoms): 1,842 s on 16 vCPUs (AMD EPYC).", "anneals by molecular dynamics, and relaxations with a learned potential, and not DFT (80 atoms): 97 s on one shared H100.", "relaxations with a learned potential, and not DFT (80 atoms): 1 s on one shared H100.", "rev-vdW-DF2 relaxation of a slab in our DFT code, 5 runs (80 atoms): 60 to 111 s each on 16 vCPUs (AMD EPYC, Intel Xeon).", "rev-vdW-DF2 single point on a slab in our DFT code, with a search for lower electronic states, 3 runs (80 to 83 atoms): 18 to 265 s each on 16 vCPUs (AMD EPYC, Intel Xeon).", "a search for a fragment's poses with the learned potential PET-MAD (67 atoms): 175 s on 16 vCPUs (AMD EPYC).", "a search for a step's saddles with the learned potential PET-MAD, 2 runs (67 to 83 atoms): 302 to 912 s each on 16 vCPUs (AMD EPYC).", "a search for a fragment's poses among spectators with the learned potential PET-MAD (83 atoms): 525 s on 16 vCPUs (Intel Xeon).", "rev-vdW-DF2 search for a saddle and its ends in our DFT code, with the learned potential PET-MAD choosing the steps (83 atoms): 599 s on 16 vCPUs (AMD EPYC).", "r²SCAN+rVV10 single point on a slab in our DFT code, with a search for lower electronic states, 2 runs (80 to 83 atoms): 108 to 194 s each on 16 vCPUs (AMD EPYC, Intel Xeon).", "optB88-vdW single point on a slab in our DFT code, with a search for lower electronic states, 2 runs (80 to 83 atoms): 48 to 68 s each on 16 vCPUs (Intel Xeon).", "RPBE single point on a slab in our DFT code, with a search for lower electronic states, 2 runs (80 to 83 atoms): 19 to 83 s each on 16 vCPUs (AMD EPYC, Intel Xeon).", "rev-vdW-DF2 force constants of an adsorbate by finite differences in our DFT code (83 atoms): 540 s on 16 vCPUs (Intel Xeon)."]}